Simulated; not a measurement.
{"formula": "Ti7Br16", "space_group": "P2_1/c", "property": "band gap", "method": {"name": "HSE06, without phonons or spin–orbit coupling", "program": "dft", "known_error": "In our tests on 44 magnetic insulators of 3d metals, HSE06 missed the measured gap, mostly an edge of absorption, by 0.7 eV on average, and was usually too wide."}, "notes": ["Whether the gap is direct is left open, since the calculated cell is nearly 4 copies of a smaller one, whose bands it folds together.", "HSE06 can hold up moments and open a false gap in a compound that is really a metal, as many with one d electron or a mixed valence are.", "The remaining notes are on the crystal's structure and ground state.", "r²SCAN+U+rVV10 can choose the wrong magnetic order, or give one to a crystal that really has none.", "With a U, an order of the d orbitals can distort a crystal far more than it really does."], "caution": "The crystal's structure or ground state is in some doubt; see the notes after the results.", "values": {"band_gap_eV": 1.05, "gap_type": null, "least_direct_gap_eV": null, "sizes_of_the_largest_moments_within_atomic_spheres_μB": {"Ti": 1.6}}, "structure": {"cell": {"a": 7.655, "b": 10.74, "c": 16.974, "beta": 115.61}, "sites": [["Ti", "2a", 0, 0, 0], ["Ti", "4e", 0.1357, 0.2406, 0.3723], ["Ti", "4e", 0.2498, 0.0083, 0.2596], ["Ti", "4e", 0.3767, 0.7454, 0.1255], ["Br", "4e", 0.0009, 0.2492, 0.4957], ["Br", "4e", 0.1156, 0.0041, 0.8695], ["Br", "4e", 0.121, 0.0015, 0.3749], ["Br", "4e", 0.2386, 0.7444, 0.7506], ["Br", "4e", 0.2493, 0.2486, 0.7462], ["Br", "4e", 0.364, 0.5005, 0.6302], ["Br", "4e", 0.3906, 0.5009, 0.1308], ["Br", "4e", 0.4867, 0.2387, 0.9922]], "relaxed_in": "r²SCAN+U+rVV10 (U = 1.4 eV on Ti)", "starting_structure": "a measured one from the Crystallography Open Database"}, "ground_state": {"method": "r²SCAN+U+rVV10", "program": "dft", "energy_above_hull_meV_per_atom": 13, "band_gap_eV": 0.44, "magnetic_order": "ferrimagnetic", "kind_of_order_is_decided_in_this_method": false}, "notes_on_the_results": {"notes": ["The remaining notes are on the crystal's structure and ground state.", "Its volume ends 7% larger than in the measured structure from which it began, which is beyond the usual error.", "The crystal's relaxation began in space group Pnnm with 46 atoms in the primitive cell, and didn't keep that symmetry.", "The magnetic order is undecided, since the lowest states are too close to rank with confidence.", "The gap depends on the order: in r²SCAN+U+rVV10 and on the same k-points, another state, with opposed spins and no net moment, has a gap that is 0.07 eV wider."]}, "run_times": {"this_property": ["HSE06 single point with band energies (46 atoms, 4 k-points, bands at 6 k-points, spin-polarised): 2.6 min on 32 vCPUs (AMD EPYC)."]}}